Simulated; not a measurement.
{"formula": "Pt4AgZn5", "space_group": "P4/mmm", "property": "electric field gradients and quadrupole couplings", "method": {"name": "r²SCAN", "program": "dft", "known_error": "These runs use's own PAW data, which differ from the ground state's."}, "notes": ["The gradients are for atoms at rest. Vzz is the tensor's principal value of largest size. A coupling is the size of eQVzz/h, for the isotope's tabulated quadrupole moment Q (Stone, IAEA, INDC(NDS)-0833, 2021). A site's number counts its element's sites in the structure's order.", "Spin–orbit coupling is left out, which can move the gradients at and beside Pt. In our tests it moved some heavy elements' by next to nothing, and Bi's in Bi₂Se₃ by over half."], "caution": "Some of these results are doubtful; see the notes after them.", "structure": {"cell": {"a": 2.856, "c": 17.733}, "sites": [["Pt", "2g", 0, 0, 0.2057], ["Pt", "2g", 0, 0, 0.4021], ["Ag", "1a", 0, 0, 0], ["Zn", "1d", 0.5, 0.5, 0.5], ["Zn", "2h", 0.5, 0.5, 0.1104], ["Zn", "2h", 0.5, 0.5, 0.3049]], "relaxed_in": "r²SCAN", "starting_structure": "a calculated one from the Alexandria database"}, "values": {"sites": {"Pt1": {"Vzz_1e21_V_per_m2": 16.9, "asymmetry": 0.0, "Vzz_axis": "along c"}, "Pt2": {"Vzz_1e21_V_per_m2": 18.7, "asymmetry": 0.0, "Vzz_axis": "along c"}, "Ag": {"Vzz_1e21_V_per_m2": 3.88, "asymmetry": 0.0}, "Zn1": {"Vzz_1e21_V_per_m2": -2.26, "asymmetry": 0.0, "isotope": "67Zn", "quadrupole_coupling_size_MHz": 6.66, "highest_NQR_line_MHz": 2.0}, "Zn2": {"Vzz_1e21_V_per_m2": -1.3, "asymmetry": 0.0, "isotope": "67Zn", "quadrupole_coupling_size_MHz": 3.84, "highest_NQR_line_MHz": 1.15}, "Zn3": {"Vzz_1e21_V_per_m2": -2.0, "asymmetry": 0.0, "isotope": "67Zn", "quadrupole_coupling_size_MHz": 5.89, "highest_NQR_line_MHz": 1.77}}}, "ground_state": {"method": "r²SCAN", "program": "dft", "energy_above_hull_meV_per_atom": 21, "magnetic_order": "none"}, "notes_on_the_results": {"notes": ["By Löwdin's projections in the DFT code, Pt1's d orbitals hold 9.31 electrons, and dxy + dx²−y² − (dxz + dyz)/2 − dz² is −0.07, with z along the axis of Vzz; Pt2's d orbitals hold 9.32 electrons, and dxy + dx²−y² − (dxz + dyz)/2 − dz² is −0.06, with z along the axis of Vzz. These counts move charge from anions to cations, so they compare only between sites with like neighbours, and to about 0.03 electron. A positive imbalance makes Vzz more positive, but uneven p orbitals, which aren't counted, often outweigh it.", "The gradient at Pt1 and Pt2 is what is left of large parts that cancel.", "At Ag, Zn1, Zn2 and Zn3, a coarser mesh of k-points may change the gradient by up to a quarter, or by 0.04 × 10²¹ V/m² where it is small.", "We haven't compared a gradient at Pt1 and Pt2 with measurement, so the known error doesn't cover it."]}, "run_times": {"this_property": ["r²SCAN single point with electric field gradients (10 atoms, 2,646 k-points): 83 s on 4 vCPUs (Intel Xeon).", "r²SCAN single point with electric field gradients on a coarser k-mesh as a check (10 atoms, 1,296 k-points): 69 s on 4 vCPUs (Intel Xeon).", "r²SCAN single point (10 atoms, 576 k-points): 23 s on 4 vCPUs (AMD EPYC).", "Together these used 12 vCPU-minutes."]}}